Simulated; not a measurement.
{"material": "amorphous SiO₂/largely crystalline HfO₂ with an oxide layer of 50% Dy and 50% Pa", "family": "dipole layers between amorphous silica and largely crystalline hafnia", "design": {"dopant": "Dy", "codopant": "Pa", "share": 50}, "added_cations_1e14_per_cm2": {"Dy": 3.63, "Pa": 3.63}, "method": "Learned potentials made this structure. NEP89 quenched the two films, and PET-MAD relaxed them, and then, with every mass set to 25 u, melted the middle of the stack at 5000 K, held it at 3200 K for 4.5 ps, cooled it to 1400 K in 9 ps and then to 100 K, and relaxed it. r²SCAN in our DFT code at 500 eV (PAW, Γ point, dipole correction) then relaxed it for up to 12 steps, towards 0.12 eV/Å. Atoms tagged 0 stayed where the potentials put them, and those tagged 2 moved as one body. The undoped stacks' and crystalline oxides' values were calculated beforehand in our DFT code, with the same PAW files. A threshold shift is the vacuum step of a blank, which is the same stack with a layer of HfO₂, less this stack's. The learned potential is poor for open 4f shells, so it melted Y in place of Dy, and only the DFT relaxation tells the two apart. There Dy is trivalent, with its 4f electrons held in the core, so their levels are left out of the gap.", "check_against_measurements": "This method missed its check: for six elements, differences between mean shifts were 0.32 V off, where 0.25 was allowed and predicting no change gives 0.44. That supports a large change's direction, and not its size. The other quantities are unchecked. Measured with Dy alone, in other stacks: about −0.25 V from a 1 nm cap, of which an unknown share reached the interface (Van Elshocht et al., Journal of Vacuum Science and Technology B 27, 209, 2009). No measured shift was compared for Pa.", "limits": "There is no silicon channel, gate metal or fixed charge, and the layer was put at the interface by hand. The potentials have no explicit long-range electrostatics. PET-MAD's energies favour large dipoles more than r²SCAN's do, so it probably exaggerates differences between layers. The slab's free faces can set its gap. The melt's height is fixed by an assumed volume for each oxide, which the added thickness mostly repeats.", "note": "This is one small glass. Its step scatters from glass to glass by 0.6 to 1.2 V, depending on the layer, so only the mean of many is a prediction. A state's shares are as our DFT code divides it among the atoms, and another division would give other shares.", "caution": "Some of these results are doubtful; see the notes after them.", "zero_of_the_shifts": "The blank only adds HfO₂ to HfO₂, which should shift nothing, yet its vacuum step lies 0.26 ± 0.05 V from that of the stack with no layer, for an unknown cause. So the zero of these shifts is unsure by about that much, and those from the blank were mostly more negative than the measured ones. This layer's mean shift is negative from the blank and positive from the stack with no layer, so the calculation doesn't show which way it moves a threshold.", "threshold_shift_of_all_cells_V": {"mean": -0.192, "standard_error": 0.068, "cells": 128, "mean_from_the_stack_with_no_layer": 0.073}, "r2SCAN": {"vacuum_step_hafnia_less_silica_eV": -1.194, "slab_gap_eV": 2.545, "highest_filled_state_shares": {"O": 0.96, "Si": 0.0, "Hf": 0.04, "Dy": 0.0, "Pa": 0.0}, "lowest_empty_state_shares": {"O": 0.11, "Si": 0.01, "Hf": 0.0, "Dy": 0.0, "Pa": 0.88}, "threshold_shift_V": 0.167, "largest_force_left_eV_per_angstrom": 0.089, "dopants": {"Dy": {"effective_coordination_number": 5.81, "oxygen_bond_angstrom": 2.299, "share_of_its_oxygens_on_Si": 0.3, "share_of_its_oxygens_on_Hf": 0.5}, "Pa": {"effective_coordination_number": 5.49, "oxygen_bond_angstrom": 2.185, "share_of_its_oxygens_on_Si": 0.32, "share_of_its_oxygens_on_Hf": 0.5}}, "Si_O_Si_bridges": 43, "oxygens_on_one_Si": 10, "O_O_bonds": 0}, "structure_from_the_learned_potentials": {"cell_angstrom": [10.5, 10.5, 30.0], "elements": "O Si O Si O O O O O O Si O Si O O O O Si O Si O O O Si O O Si O O O O Si Si Si O O Si O Si O O O O O O O Si Si Si O Si O Si Si O Si O O O O Si O Si Si O O O O O O Si O O Hf O O O O O O O Hf O O Hf O O Hf Hf Hf Hf O O O O O Hf O O O O O Hf O Hf Hf Hf O Hf O Hf Hf O O O Hf O Hf Hf O O O O Hf O O O O O O Hf O O Hf O O Hf O O Hf Hf O O O Dy Pa O Pa O O O O Dy O O O O O O O O O Pa O O Dy Dy Pa", "tags": "100011000101101101011011100110011111000111001110001001111000010000000100112112122211122211122211212112212121122112112112212212222112221121122211111111111111111111111111", "positions_angstrom": [[1.08, 3.02, 10.657], [8.499, 0.38, 6.717], [6.005, 5.307, 8.31], [9.253, 5.872, 7.252], [5.524, 9.571, 14.587], [6.72, 3.663, 10.399], [2.183, 1.842, 8.498], [8.112, 10.235, 8.16], [0.698, 2.908, 6.578], [6.241, 9.168, 9.968], [9.8, 2.844, 7.425], [0.592, 5.632, 10.024], [0.972, 1.736, 9.637], [5.594, 0.103, 7.691], [2.55, 4.938, 11.702], [3.81, 0.982, 13.776], [1.512, 9.627, 8.167], [6.109, 9.12, 11.609], [10.091, 1.973, 8.761], [9.85, 6.716, 9.959], [4.298, 4.334, 9.861], [7.318, 10.379, 5.705], [6.745, 1.117, 9.926], [4.064, 4.447, 11.446], [4.58, 9.468, 12.156], [7.854, 5.862, 6.42], [1.434, 7.113, 6.403], [2.747, 9.337, 14.435], [2.449, 8.554, 10.174], [1.994, 0.681, 6.137], [9.397, 4.352, 7.791], [1.075, 9.192, 10.886], [1.035, 8.941, 14.148], [1.058, 4.574, 11.188], [8.739, 5.984, 10.912], [6.541, 7.694, 12.327], [5.011, 2.874, 6.502], [5.503, 6.865, 6.202], [4.252, 7.87, 6.21], [5.144, 5.41, 12.199], [7.734, 5.466, 13.152], [1.121, 8.981, 12.486], [9.069, 6.907, 8.516], [4.816, 9.271, 5.494], [10.338, 8.219, 10.385], [5.802, 6.404, 14.583], [4.357, 2.499, 13.548], [2.5, 8.381, 8.558], [2.096, 2.129, 6.893], [8.59, 2.023, 6.695], [6.273, 6.224, 13.05], [5.71, 4.23, 5.921], [5.738, 3.947, 9.186], [8.882, 4.899, 12.134], [8.607, 3.283, 12.04], [4.206, 9.873, 13.713], [0.004, 4.853, 12.425], [1.685, 7.072, 8.022], [0.053, 6.23, 6.284], [9.991, 10.393, 6.411], [1.025, 9.971, 6.636], [4.29, 2.871, 11.929], [6.66, 10.376, 8.873], [6.28, 5.552, 6.708], [3.852, 8.416, 7.677], [5.303, 1.534, 5.62], [3.381, 3.003, 6.468], [5.571, 2.79, 8.047], [1.128, 8.597, 5.808], [10.356, 10.025, 14.569], [5.718, 0.02, 6.068], [2.946, 6.941, 5.717], [1.251, 2.816, 20.564], [8.22, 9.509, 19.048], [6.432, 9.388, 22.686], [10.144, 2.971, 18.667], [2.967, 8.374, 18.819], [6.43, 4.142, 22.687], [0.648, 7.578, 14.921], [8.182, 3.815, 24.498], [8.182, 9.067, 24.499], [4.68, 5.256, 22.981], [2.952, 5.551, 19.041], [1.199, 0.266, 20.77], [9.96, 1.688, 20.345], [9.931, 9.39, 22.683], [1.188, 1.373, 24.446], [8.18, 0.004, 22.973], [1.157, 4.348, 19.135], [2.943, 1.679, 20.341], [8.246, 3.845, 18.424], [9.934, 1.415, 22.492], [4.682, 1.373, 24.445], [2.928, 4.143, 22.688], [4.756, 5.001, 17.013], [4.457, 2.061, 16.351], [4.682, 0.003, 22.974], [4.66, 0.261, 20.794], [1.179, 3.813, 24.506], [8.217, 0.288, 20.812], [4.657, 2.813, 20.552], [6.431, 6.666, 22.496], [2.93, 7.919, 24.078], [6.504, 0.3, 18.951], [2.93, 2.666, 24.073], [4.729, 4.352, 19.141], [9.931, 2.669, 24.074], [6.54, 5.489, 18.838], [1.183, 9.486, 19.063], [1.177, 9.066, 24.5], [1.181, 5.254, 22.98], [9.854, 6.827, 20.354], [7.756, 0.904, 14.928], [2.934, 1.42, 22.486], [6.26, 2.947, 18.606], [2.94, 6.993, 20.39], [4.677, 3.813, 24.502], [6.533, 6.852, 20.385], [4.705, 9.484, 19.128], [9.934, 4.138, 22.687], [8.174, 1.376, 24.443], [9.9, 8.144, 18.543], [1.187, 6.626, 24.45], [1.18, 0.006, 22.972], [8.195, 5.595, 20.897], [2.936, 6.669, 22.493], [2.93, 9.394, 22.691], [9.931, 6.665, 22.496], [8.183, 6.625, 24.451], [6.45, 8.131, 18.587], [6.452, 1.728, 20.383], [6.429, 1.416, 22.487], [4.682, 9.063, 24.499], [6.432, 7.917, 24.078], [1.601, 1.985, 16.154], [1.087, 5.504, 20.837], [9.931, 7.922, 24.075], [4.795, 5.506, 20.831], [4.943, 9.998, 17.129], [6.429, 2.668, 24.071], [8.183, 5.255, 22.978], [4.681, 6.623, 24.455], [5.976, 2.516, 13.701], [8.194, 2.807, 20.307], [7.84, 9.394, 14.412], [6.949, 2.028, 11.806], [3.474, 3.625, 14.263], [6.492, 1.063, 16.656], [4.767, 8.008, 20.573], [8.168, 5.192, 16.793], [1.112, 7.997, 20.512], [9.908, 0.286, 18.854], [2.966, 0.233, 16.444], [8.221, 2.344, 17.063], [9.918, 5.515, 18.779], [7.15, 10.222, 12.272], [1.103, 9.849, 17.069], [2.952, 0.373, 18.789], [0.929, 0.31, 10.486], [8.095, 10.029, 17.004], [8.196, 8.092, 20.523], [1.277, 4.87, 16.929], [6.447, 6.45, 16.651], [8.006, 7.601, 15.882], [2.946, 3.127, 18.59], [10.069, 6.673, 16.67], [10.022, 0.806, 16.477], [2.919, 3.651, 16.359]]}, "structure_after_r2SCAN": {"cell_angstrom": [10.5, 10.5, 30.0], "elements": "O Si O Si O O O O O O Si O Si O O O O Si O Si O O O Si O O Si O O O O Si Si Si O O Si O Si O O O O O O O Si Si Si O Si O Si Si O Si O O O O Si O Si Si O O O O O O Si O O Hf O O O O O O O Hf O O Hf O O Hf Hf Hf Hf O O O O O Hf O O O O O Hf O Hf Hf Hf O Hf O Hf Hf O O O Hf O Hf Hf O O O O Hf O O O O O O Hf O O Hf O O Hf O O Hf Hf O O O Dy Pa O Pa O O O O Dy O O O O O O O O O Pa O O Dy Dy Pa", "tags": "100011000101101101011011100110011111000111001110001001111000010000000100112112122211122211122211212112212121122112112112212212222112221121122211111111111111111111111111", "positions_angstrom": [[1.079, 3.048, 10.634], [8.499, 0.38, 6.717], [6.005, 5.307, 8.31], [9.253, 5.872, 7.252], [5.69, 9.392, 14.418], [6.669, 3.611, 10.433], [2.183, 1.842, 8.498], [8.112, 10.235, 8.16], [0.698, 2.908, 6.578], [6.285, 9.106, 9.854], [9.8, 2.844, 7.425], [0.588, 5.646, 9.961], [0.979, 1.768, 9.622], [5.594, 0.103, 7.691], [2.54, 5.006, 11.61], [4.167, 1.039, 13.747], [1.512, 9.627, 8.167], [6.214, 9.058, 11.487], [10.091, 1.973, 8.761], [9.874, 6.75, 9.931], [4.258, 4.359, 9.745], [7.318, 10.379, 5.705], [6.717, 1.078, 9.98], [4.011, 4.422, 11.322], [4.711, 9.543, 12.013], [7.854, 5.862, 6.42], [1.434, 7.113, 6.403], [2.896, 9.538, 14.275], [2.476, 8.574, 10.16], [1.994, 0.681, 6.137], [9.397, 4.352, 7.791], [1.103, 9.243, 10.816], [1.195, 9.226, 14.026], [1.06, 4.607, 11.131], [8.763, 6.018, 10.87], [6.54, 7.567, 12.038], [5.011, 2.874, 6.502], [5.503, 6.865, 6.202], [4.252, 7.87, 6.21], [5.102, 5.357, 12.088], [7.711, 5.352, 13.006], [1.214, 9.112, 12.401], [9.069, 6.907, 8.516], [4.816, 9.271, 5.494], [10.362, 8.245, 10.371], [5.891, 6.461, 14.372], [4.376, 2.607, 13.32], [2.5, 8.381, 8.558], [2.096, 2.129, 6.893], [8.59, 2.023, 6.695], [6.289, 6.168, 12.836], [5.71, 4.23, 5.921], [5.738, 3.947, 9.186], [8.913, 4.881, 12.026], [8.742, 3.256, 11.848], [4.412, 9.872, 13.591], [0.02, 4.886, 12.382], [1.685, 7.072, 8.022], [0.053, 6.23, 6.284], [9.991, 10.393, 6.411], [1.025, 9.971, 6.636], [4.136, 2.807, 11.715], [6.66, 10.376, 8.873], [6.28, 5.552, 6.708], [3.852, 8.416, 7.677], [5.303, 1.534, 5.62], [3.381, 3.003, 6.468], [5.571, 2.79, 8.047], [1.128, 8.597, 5.808], [10.539, 10.366, 14.371], [5.718, 0.02, 6.068], [2.946, 6.941, 5.717], [1.546, 3.28, 20.206], [8.518, 9.95, 18.604], [6.752, 9.896, 22.286], [10.455, 3.359, 18.267], [3.32, 8.823, 18.402], [6.75, 4.649, 22.287], [0.805, 7.872, 14.774], [8.502, 4.323, 24.098], [8.502, 9.574, 24.099], [5.0, 5.763, 22.581], [3.242, 5.989, 18.688], [1.511, 0.745, 20.363], [10.265, 2.121, 19.958], [10.251, 9.897, 22.282], [1.508, 1.88, 24.046], [8.5, 0.512, 22.572], [1.443, 4.788, 18.795], [3.245, 2.151, 19.951], [8.589, 4.268, 18.042], [10.254, 1.922, 22.091], [5.002, 1.88, 24.045], [3.248, 4.65, 22.288], [4.973, 5.398, 16.71], [4.692, 2.585, 16.022], [5.002, 0.511, 22.573], [4.998, 0.75, 20.38], [1.499, 4.321, 24.106], [8.537, 0.765, 20.401], [4.98, 3.28, 20.162], [6.751, 7.173, 22.096], [3.25, 8.427, 23.677], [6.851, 0.776, 18.542], [3.25, 3.174, 23.673], [5.014, 4.806, 18.788], [10.251, 3.176, 23.674], [6.791, 5.952, 18.464], [1.524, 9.938, 18.678], [1.496, 9.574, 24.1], [1.501, 5.761, 22.58], [10.142, 7.297, 19.971], [7.604, 1.288, 14.334], [3.253, 1.927, 22.085], [6.588, 3.372, 18.169], [3.26, 7.466, 19.996], [4.997, 4.321, 24.101], [6.828, 7.34, 20.0], [5.032, 9.963, 18.74], [10.254, 4.646, 22.286], [8.494, 1.884, 24.043], [10.165, 8.551, 18.146], [1.507, 7.133, 24.049], [1.5, 0.513, 22.572], [8.484, 6.095, 20.504], [3.256, 7.177, 22.093], [3.249, 9.901, 22.291], [10.25, 7.172, 22.096], [8.503, 7.132, 24.051], [6.722, 8.606, 18.186], [6.778, 2.184, 19.998], [6.749, 1.923, 22.087], [5.002, 9.57, 24.099], [6.752, 8.424, 23.678], [1.856, 2.412, 15.922], [1.382, 5.998, 20.442], [10.251, 8.429, 23.675], [5.092, 6.005, 20.44], [5.284, 10.609, 16.746], [6.749, 3.175, 23.671], [8.503, 5.762, 22.578], [5.001, 7.13, 24.055], [5.961, 2.92, 13.393], [8.505, 3.279, 19.92], [8.092, 9.721, 14.298], [7.097, 1.995, 11.832], [3.394, 3.693, 13.948], [6.747, 1.66, 16.332], [5.077, 8.512, 20.196], [8.363, 5.555, 16.44], [1.427, 8.467, 20.089], [10.217, 0.702, 18.452], [3.268, 0.693, 16.079], [8.562, 2.766, 16.617], [10.142, 5.885, 18.46], [7.314, 10.102, 12.139], [1.428, 10.263, 16.701], [3.259, 0.814, 18.414], [0.923, 0.349, 10.448], [8.363, 10.533, 16.522], [8.488, 8.588, 20.112], [1.496, 5.282, 16.648], [6.627, 6.823, 16.327], [8.22, 7.922, 15.614], [3.23, 3.571, 18.238], [10.231, 6.997, 16.41], [10.386, 1.273, 16.204], [3.142, 4.114, 16.028]]}, "notes_on_the_results": {"known_limit": "Where our DFT code holds a lanthanide's 4f shell in the core, it uses pslibrary's PAW files with an added f projector. That projector was set by agreement with VASP, so a repeat in VASP isn't wholly independent. "}, "run_times": ["melt and quench of 2 cells with the learned potential PET-MAD, 64 runs (168 atoms): 2,068 to 5,717 s each on 4 vCPUs (AMD EPYC, Intel Xeon).", "r²SCAN relaxation in our DFT code, 128 runs (168 atoms): 324 to 1,745 s each on 16 vCPUs (AMD EPYC, Intel Xeon).", "HSE06 single point in our DFT code, 4 runs (168 atoms): 558 to 1,203 s each on 16 vCPUs (AMD EPYC, Intel Xeon)."]}